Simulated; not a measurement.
{"material": "amorphous Si₆₀Mg₄₀ oxynitride with 51% N", "nominal_atomic_percent": {"Mg": 17.58, "N": 28.58, "O": 27.46, "Si": 26.37}, "how_its_cells_were_made": "The learned potential PET-MAD-S 1.6 cooled 6 melts of about 99 atoms (starting temperature 3700 to 4200 K) at 81 to 91 K/ps, with its pressure corrected to DFT's, to 45% of their starting temperature, and then to 300 K in a few ps. VASP, in r²SCAN+rVV10 without spin, then relaxed each glass's atoms and volume at 0 K. Springs kept the hot anions from pairing. So fast a quench leaves more disorder than a real glass has, and the composition may really crystallise or unmix.", "cell": "Number 3 of 6. One cell's values scatter about the glass's.", "atoms_in_the_cell": {"Mg": 17, "N": 28, "O": 27, "Si": 26}, "structure": {"method": "A learned potential's quench, last relaxed in r²SCAN+rVV10 by our DFT code.", "cubic_cell_side_angstrom": 10.406, "positions_angstrom": {"Mg": [[2.32, 9.6, 0.21], [4.3, 4.17, 2.93], [4.84, 1.66, 4.74], [4.48, 7.42, 4.56], [0.86, 4.31, 7.15], [1.65, 7.49, 7.2], [3.74, 6.7, 1.15], [8.26, 6.62, 4.32], [7.75, 8.92, 1.72], [2.29, 5.25, 9.38], [3.41, 1.4, 1.87], [2.42, 0.35, 4.31], [8.83, 2.76, 8.39], [6.69, 9.36, 4.55], [9.77, 1.81, 3.03], [7.2, 5.42, 7.72], [5.34, 2.67, 8.01]], "N": [[3.38, 7.99, 2.87], [3.22, 5.76, 7.37], [7.22, 4.82, 5.79], [4.25, 9.66, 0.74], [10.35, 8.75, 6.85], [6.85, 8.85, 10.29], [7.01, 6.03, 0.17], [8.56, 7.24, 8.66], [4.99, 9.77, 8.3], [5.37, 4.64, 8.82], [7.54, 9.42, 7.28], [9.76, 6.03, 0.54], [9.12, 0.47, 5.62], [9.79, 9.71, 9.13], [1.82, 4.48, 5.19], [4.54, 5.41, 4.77], [3.24, 2.57, 3.51], [9.61, 10.35, 1.68], [9.69, 3.11, 6.55], [0.87, 1.69, 4.56], [0.74, 9.12, 4.01], [8.86, 1.81, 10.15], [5.94, 3.34, 3.73], [0.93, 6.49, 3.09], [5.97, 7.14, 8.12], [9.65, 5.42, 5.01], [1.16, 0.79, 9.77], [2.45, 7.18, 5.33]], "O": [[3.1, 2.54, 0.38], [0.65, 6.07, 8.42], [8.22, 7.13, 2.41], [7.28, 1.82, 7.56], [6.01, 8.79, 2.81], [6.14, 0.99, 10.37], [2.27, 9.44, 8.17], [3.48, 0.27, 6.03], [8.8, 4.67, 8.67], [8.01, 4.58, 2.27], [5.52, 8.41, 5.8], [4.98, 3.11, 6.18], [6.46, 0.65, 5.35], [1.62, 3.46, 8.79], [7.65, 1.92, 2.12], [6.67, 3.37, 0.29], [8.57, 3.01, 4.17], [0.94, 8.29, 1.23], [0.64, 3.8, 3.1], [3.43, 1.5, 8.42], [4.79, 5.03, 1.26], [4.25, 0.17, 3.35], [1.87, 0.12, 2.07], [8.49, 8.51, 4.66], [0.82, 1.05, 7.19], [2.0, 5.86, 0.78], [3.79, 6.77, 9.64]], "Si": [[5.85, 4.74, 0.05], [3.1, 5.59, 5.68], [7.37, 1.94, 0.47], [5.97, 8.7, 7.33], [1.9, 7.71, 3.84], [0.75, 10.23, 8.24], [1.81, 3.03, 4.11], [10.32, 1.65, 5.95], [3.57, 0.05, 7.61], [4.47, 9.27, 2.4], [9.61, 5.98, 9.19], [8.24, 5.91, 1.36], [8.75, 4.08, 5.48], [5.54, 9.88, 10.03], [7.4, 3.27, 3.04], [0.58, 9.59, 2.3], [7.58, 0.61, 6.51], [9.8, 9.27, 5.28], [0.74, 6.6, 1.39], [9.88, 0.51, 10.4], [2.26, 2.15, 9.5], [5.71, 4.21, 5.21], [4.54, 6.1, 8.38], [7.03, 7.39, 9.53], [8.99, 8.75, 7.96], [0.59, 5.15, 4.09]]}}, "density": {"method": "The volume that VASP's r²SCAN+rVV10 gave after the learned potential's quench.", "known_error": "It was 4% from the measured density (root mean square) in 45 oxide glasses and dense films.", "g_per_cm3": 2.9}, "thermal_conductivity": {"method": "Calculated by the harmonic theory of Allen and Feldman, in r²SCAN+rVV10 without spin, by our plane-wave PAW DFT code. That relaxed the cell's atoms again at its volume, to 0.003 eV/Å, and found its force constants by perturbation theory, at 500 eV and Γ. They were interpolated to 4×4×4 wavevectors, with the long-ranged forces of the Born charges. A mode's diffusivity sums its couplings to the others by the heat flux, and we gave that sum's delta function a Gaussian's standard deviation of 1.6 meV, which is four spacings of the lower half of the modes. The modes have Bose–Einstein statistics, and the structure is frozen at every temperature. Anharmonicity, the long free paths of sound waves, any electrons' heat and a film's interfaces are left out.", "known_error": "It usually reads low, and it failed its check on films. For about 55 bulk oxide glasses at room temperature, it gave a median 0.8 of the measured value, and 0.65 to 1.1 for eight in ten. About a quarter of those were measured as diffusivities, which we multiplied by our own heat capacities. For 19 oxide and nitride films the median was 0.8 too, but that range was 0.5 to 1.6, and it predicted the changes between one laboratory's films no better than assuming none. In–Zn and In–Ga–Zn oxides read 0.45 to 0.75, and no oxide of Hf or Zr could be checked. Other temperatures are nearly unchecked, and the cold values can be much lower still, as Si₃N₄'s was at 100 K.", "at_300_k_w_per_m_k": 1.22, "along_x_y_and_z_at_300_k_w_per_m_k": [1.24, 1.18, 1.23], "by_temperature_w_per_m_k": {"100 K": 0.496, "150 K": 0.769, "200 K": 0.968, "250 K": 1.11, "300 K": 1.22, "400 K": 1.36, "500 K": 1.44, "600 K": 1.49}}, "dielectric_response": {"method": "Perturbation theory in r²SCAN+rVV10 by our DFT code, on a shifted 2×2×2 mesh, with the ions' part from the harmonic modes at Γ. One soft mode can dominate that part in a cell.", "known_error": "These weren't themselves checked against measurements. In 356 oxide cells both constants were a median 2% above those of a method in VASP, whose static constant erred by about 25% against measured oxides. That one was 1.6 to 1.8 times too high for five of nine films with much La or Zr, and only 0.4 to 0.6 of the four highest measured constants, those of Nb₂O₅, SrTa₂O₆, LaLuO₃ and a bismuth borate.", "electronic_dielectric_constant": 3.27, "static_dielectric_constant": 9.07, "mean_born_charges_e": {"Mg": 2.07, "N": -2.28, "O": -1.92, "Si": 3.09}}, "run_times": ["r²SCAN+rVV10 relaxation, perturbation theory with a field and Allen–Feldman sums in our DFT code (98 atoms): 395 s on 16 vCPUs (AMD EPYC)."]}